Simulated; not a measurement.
{"formula": "NaPuMoO4(SO4)", "space_group": "I-4", "property": "refractive index and optical absorption", "method": {"name": "r²SCAN by independent particles, moved to HSE06's gap, without excitons, local fields, phonons or spin–orbit coupling", "program": "dft", "known_error": "We have no test on magnets, and in our tests on 54 other crystals with direct gaps over 1.2 eV, it missed the refractive index measured below the gap by 3% on average."}, "notes": ["Spin–orbit coupling, which is left out, splits a partly filled f shell, and may change the gap and this spectrum markedly.", "The onsets share the error of HSE06's gap. We have no test on such magnets, and in our tests on four magnetic dioxides of actinides HSE06 missed the measured gap by 0.3 eV on average.", "The remaining notes are on the crystal's structure and ground state.", "A partly filled 5f shell has several states in r²SCAN, and a calculation can end in one that is up to 0.1 eV per atom above the lowest, with another gap and another ranking of the magnetic orders.", "r²SCAN puts the filled 5f levels of plutonium too high and the empty ones too low, so the real gap may be much wider than r²SCAN's, as it was by 1.5 to 2 eV in our tests of three dioxides.", "r²SCAN can choose the wrong magnetic order, or give one to a crystal that really has none."], "caution": "Some of these results are doubtful; see the notes after them.", "values": {"refractive_index_at_long_wavelengths": 1.9, "electronic_permittivity": 3.61, "refractive_index_at_589_nm": 1.94, "refractive_index_at_589_nm_by_polarisation": {"across c": 1.92, "along c": 1.98}, "birefringence_at_long_wavelengths": 0.046, "birefringence_at_589_nm": 0.06, "abbe_number": 25, "onset_of_direct_absorption_at_1_per_μm_eV": 2.95, "onset_above_band_gap_eV": 0.16, "onset_of_direct_absorption_at_10_per_μm_eV": 3.86, "direct_absorption_at_589_nm_per_μm": 0, "efficiency_of_an_ideal_solar_cell_0.5_μm_thick_by_direct_absorption_percent": 4.2}, "structure": {"cell": {"a": 5.123, "c": 11.654}, "sites": [["Na", "2a", 0, 0, 0], ["Pu", "2c", 0, 0.5, 0.25], ["Mo", "2b", 0, 0, 0.5], ["S", "2d", 0, 0.5, 0.75], ["O", "8g", 0.126, 0.2601, 0.4164], ["O", "8g", 0.1297, 0.7025, 0.8215]], "relaxed_in": "r²SCAN", "starting_structure": "a calculated one from the Open Quantum Materials Database"}, "ground_state": {"method": "r²SCAN", "program": "dft", "energy_above_hull_meV_per_atom": 4, "magnetic_order": "ferromagnetic", "kind_of_order_is_decided_in_this_method": false}, "notes_on_the_results": {"notes": ["Every transition is moved up by 2.28 eV, which makes the least direct gap 2.79 eV, as in HSE06. That is also its band gap.", "The transition across r²SCAN's least direct gap, at Γ, is forbidden or nearly so: its Kane energy 2|p|²/m is under 0.01 eV. No transition at that point up to 3.0 eV higher has a mean Kane energy of 1 eV.", "The polarisations' onsets lie close together: their spread, from where one reaches 1 per μm to where all do, is 0.07 eV.", "Up to 10 eV, the mean ε₂, smoothed by 0.1 eV, has 6 peaks, of which the lowest in energy and the most prominent are 0.26 at 3.1 eV, 0.82 at 3.9 eV, 3.3 at 7.0 eV and 3.8 at 7.8 eV.", "Sunlight (AM1.5G) offers 3.2 mA/cm² above the band gap of 2.79 eV, of which a film 500 nm thick on a mirror, with no reflection at its front, absorbs 1.9. With only the radiative loss of a perfect absorber with that gap, a film's efficiency would be 4.2%. That is as uncertain as the absorption near the edge.", "The shift exceeds the gap that it corrects, so the strength of the absorption near the edge is uncertain. Where that absorption is strong, the index is uncertain too, even at long wavelengths. In a magnet one shift for all transitions is crude, and those within an ion's own shell, which colour many such crystals, are missing. Its magnetic order, with its orbitals, has less symmetry than the given structure, and so adds to any difference between polarisations. Domains, or warmth, would average that part out. With Pu, spin–orbit coupling could lower the edge by anything from almost nothing to about 1.2 eV, and no value from this spectrum is corrected for that. If p, d or f levels of Pu form a band edge, spin–orbit coupling mixes them, which can brighten a weak or forbidden transition, though not one that parity forbids. r²SCAN misplaces the f levels of Pu, so the transitions from or to them are unreliable.", "The order of its spins splits polarisations that the given structure makes alike, so the spread of the onsets is unsure, and the birefringence may owe something to that order.", "The remaining notes are on the crystal's structure and ground state.", "The ground state's moments on plutonium are the spins alone, without the orbital moments that spin–orbit coupling brings. The real moments on plutonium, and their order, may be quite different, or they may vanish.", "The magnetic order is undecided, since the lowest states are too close to rank with confidence.", "The gap depends on the order: in r²SCAN and on the same k-points, another state, with opposed spins and no net moment, has a gap that is 0.16 eV wider.", "A distortion to a lower symmetry strains the crystal by up to 0.4% and shifts atoms by up to 0.01 Å, which is averaged out in the structure that is given."]}, "run_times": {"this_property": ["HSE06 single point with band energies, 2 runs (12 atoms, 45 k-points, bands at 5 k-points, spin-polarised): 3.8 to 4.0 min each on 16 vCPUs (Intel Xeon).", "PBEsol+U single point, 2 runs (12 atoms, 16 k-points, spin-polarised): 14 to 49 s each on 4 vCPUs (Intel Xeon).", "PBEsol+U search for the lowest filling of the orbitals (12 atoms, 16 k-points, spin-polarised, light settings): 56 s on 4 vCPUs (Intel Xeon).", "r²SCAN single point with independent-particle optics, 2 runs (12 atoms, 256 k-points, spin-polarised): 41 s (1 k-point for the optics, 33 empty bands) and 5.4 min (52 empty bands, k·p interpolation between the k-points) on 16 vCPUs.", "Together these used 3.8 vCPU-hours."]}}